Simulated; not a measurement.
{"formula": "Sc3RuAu2", "space_group": "P4/mmm", "property": "Mössbauer parameters", "of": {"nucleus": "99Ru"}, "method": {"name": "r²SCAN", "program": "dft", "known_error": "In our tests its isomer shifts missed 11 measured ones by 0.06 mm/s on average, of a range of 1.9."}, "notes": ["The parameters are for atoms at rest. Velocities are for the γ ray of 89.4 keV. The coupling is eQVzz, for the excited level's tabulated quadrupole moment Q of +231 mb (Stone, IAEA, INDC(NDS)-0833, 2021).", "The isomer shift is against Ru metal, from the density at the nucleus by a straight line that is fitted to the measured shifts of 11 sites. Four of those are complex ions, which we calculated in salts of our own choice. We haven't compared this nucleus's calculated couplings with measured ones.", "Spin–orbit coupling is left out, which can move the gradients at and beside Au. In our tests it moved some heavy elements' by next to nothing, and Bi's in Bi₂Se₃ by over half."], "structure": {"cell": {"a": 3.282, "c": 10.193}, "sites": [["Sc", "1a", 0, 0, 0], ["Sc", "2g", 0, 0, 0.3499], ["Ru", "1d", 0.5, 0.5, 0.5], ["Au", "2h", 0.5, 0.5, 0.174]], "relaxed_in": "r²SCAN", "starting_structure": "a guess, made by putting other elements into a known structure and scaling its cell"}, "values": {"sites": {"Ru": {"isomer_shift_mm_per_s": -0.09, "quadrupole_coupling_mm_per_s": 0.44, "Vzz_1e21_V_per_m2": 5.68, "asymmetry": 0, "Vzz_axis": "along c"}}}, "ground_state": {"method": "r²SCAN", "program": "dft", "energy_above_hull_meV_per_atom": 5, "magnetic_order": "none"}, "notes_on_the_results": {"notes": ["By Löwdin's projections, Ru's d orbitals hold 7.58 electrons, and dxy + dx²−y² − (dxz + dyz)/2 − dz² is −0.08, with z along the axis of Vzz. These counts move charge from anions to cations, so they compare only between sites with like neighbours, and to about 0.03 electron. A positive imbalance makes Vzz more positive, but uneven p orbitals, which aren't counted, often outweigh it."]}, "run_times": {"this_property": ["r²SCAN single point with electric field gradients (6 atoms, 3,528 k-points): 10 s on 16 vCPUs (AMD EPYC).", "r²SCAN single point with electric field gradients (6 atoms, 1,800 k-points): 22 s on 4 vCPUs (AMD EPYC).", "r²SCAN single point (6 atoms, 768 k-points): 14 s on 4 vCPUs (AMD EPYC).", "Together these used 5.1 vCPU-minutes."]}}